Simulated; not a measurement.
{"formula": "Cs3Bi2UTe6", "space_group": "C2/m", "property": "magnetic ground state among collinear orders", "method": {"name": "r²SCAN+rVV10", "program": "dft", "known_error": "On compounds of Ce, Yb and the actinides in our tests, it told rightly whether a magnet has a net moment or is an antiferromagnet in 29 of 41, and gave moments to 30 of 43 that have no magnetic order. Its competing phases and elements may have used any of our builds. Put on one zero, their energies agreed within 0.13 meV per atom in nine of ten, but about one magnetic run in fifty ended in another state."}, "notes": ["The moments are spins alone, and a site's is that within a sphere whose radius is about 0.4 of its atom's shortest bond.", "The values with spin–orbit coupling rest on a further run, with no atom moved and the spins started along c. All the others leave it out. A small change in an actinide's spin doesn't show that the coupling matters little.", "A partly filled 5f shell has several states in r²SCAN, and a calculation can end in one that is up to 0.1 eV per atom above the lowest, with another gap and another ranking of the magnetic orders.", "The moments on uranium are the spins alone, without the orbital moment, which opposes the spin and is usually as large or larger. The real moments on uranium, and their order, may be quite different, or they may vanish.", "The fillings of the 5f orbitals in these states weren't compared, so some of the difference between them may not be a coupling of the spins.", "With moments on an open 5f shell, the gap in r²SCAN+rVV10 was typically one to two thirds of HSE06's in our tests, both without spin–orbit coupling, which may narrow them.", "With spin–orbit coupling a gap in r²SCAN+rVV10 is usually too narrow, so it needn't be nearer the real one than the gap without."], "caution": "Some of these results are doubtful; see the notes after them.", "values": {"magnetic_order": "antiferromagnetic", "kind_of_order_is_decided_in_this_method": true, "net_moment_μB_per_formula_unit": 0.0, "site_moments_μB": {"U": [2.82, -2.82]}, "with_spin_orbit": {"sizes_of_spin_moments_μB": {"U": 2.64}}, "without_it_on_the_same_k_points": {"sizes_of_spin_moments_μB": {"U": 2.82}}, "list_of_orders": [{"order": "the ground state's order (spins opposed in 2/3 of the U–U pairs at 7.97 Å and all at 9.28 Å)", "energy_meV_per_magnetic_atom": -27}, {"order": "spins opposed in 2/3 of the U–U pairs at 7.97 Å and none at 9.28 Å", "energy_meV_per_magnetic_atom": -27}, {"order": "parallel spins", "energy_meV_per_magnetic_atom": 0}, {"order": "spins opposed in none of the U–U pairs at 7.97 Å and all at 9.28 Å", "energy_meV_per_magnetic_atom": 0.1}]}, "structure": {"cell": {"a": 7.999, "b": 13.855, "c": 9.245, "beta": 106.77}, "sites": [["Cs", "2a", 0, 0, 0], ["Cs", "4g", 0, 0.334, 0], ["Bi", "4h", 0, 0.1667, 0.5], ["U", "2d", 0, 0.5, 0.5], ["Te", "4i", 0.229, 0, 0.6946], ["Te", "8j", 0.233, 0.3321, 0.6951]], "relaxed_in": "r²SCAN+rVV10", "starting_structure": "a calculated one from the Alexandria database"}, "ground_state": {"method": "r²SCAN+rVV10", "program": "dft", "energy_above_hull_meV_per_atom": 0}, "notes_on_the_results": {"notes": ["By their coarse meshes of k-points, the list's energies can be several meV off.", "Spins are opposed in 2/3 of the U–U pairs at 8.00 Å and in all at 9.25 Å. The spins form alternating (1 1 −1) layers, 6.1 Å apart. With its spins parallel, the net moment is 3.00 μB per formula unit, which counts the spin outside the spheres too.", "This is the lowest state found from seven collinear starts. The list's distances and energies, per U, are from rougher runs with fewer k-points, on the structure relaxed from parallel spins. With the two compared states relaxed and with the full k-points, this state lies 29 meV per U below parallel spins. The list leaves out further states, from −0.6 up."]}}